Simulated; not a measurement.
{"formula": "Co2NiAl3", "space_group": "P4/mmm", "property": "electric field gradients and quadrupole couplings", "method": {"name": "r²SCAN", "program": "our DFT code", "known_error": "In our tests on 74 crystals, none a known magnet or with a U, 83 quadrupole couplings lay typically 10% from the measured ones, but small ones can be far off, and in four salts with nearly degenerate d orbitals Fe's Mössbauer splittings were mostly 1.6 to 3 times too large."}, "notes": ["The gradients are for atoms at rest. Vzz is the tensor's principal value of largest size. A coupling is the size of eQVzz/h, for the isotope's tabulated quadrupole moment Q (Stone, IAEA, INDC(NDS)-0833, 2021). A site's number counts its element's sites in the structure's order.", "The gradient at Ni is less sure than the known error says. In our repeats of gradients over 0.3 × 10²¹ V/m² that passed our other checks, our DFT code's and VASP's sizes differed by over a quarter at 17 of 48 sites of Ni and 12 of 44 of Ir, against 4% of all others.", "The gradients are those of the magnetic state, whose order, uneven filling of the orbitals or slight distortion can give a site a gradient or an asymmetry that the structure's symmetry forbids. Where it makes a site's atoms differ, the largest is given. An NQR line leaves out the hyperfine field of that order, which would split it.", "The remaining notes are on the crystal's structure and ground state.", "r²SCAN puts the magnetic metals Cr, Fe and Co too low in energy beside many of their compounds, so one that has been made can seem unstable, most of all where that element is among its competing phases.", "r²SCAN can give a metal moments that are too large, or that the real one lacks, and can choose the wrong order."], "caution": "Some of these results are doubtful; see the notes after them.", "structure": {"cell": {"a": 2.853, "c": 8.516}, "sites": [["Co", "2g", 0, 0, 0.3322], ["Ni", "1a", 0, 0, 0], ["Al", "1d", 0.5, 0.5, 0.5], ["Al", "2h", 0.5, 0.5, 0.1695]], "relaxed_in": "r²SCAN", "starting_structure": "a calculated one from the Alexandria database"}, "values": {"sites": {"Co": {"Vzz_1e21_V_per_m2": -1.03, "asymmetry": 0.13, "isotope": "59Co", "quadrupole_coupling_size_MHz": 10.5, "highest_NQR_line_MHz": 2.24}, "Ni": {"Vzz_1e21_V_per_m2": -0.4, "asymmetry": 0.33, "isotope": "61Ni", "quadrupole_coupling_size_MHz": 1.57, "highest_NQR_line_MHz": 0.797}, "Al1": {"Vzz_1e21_V_per_m2": 0.15, "asymmetry": 0.33, "Vzz_axis": "at right angles to c", "isotope": "27Al", "quadrupole_coupling_size_MHz": 0.544, "highest_NQR_line_MHz": 0.16}, "Al2": {"Vzz_1e21_V_per_m2": -0.1, "asymmetry": 0.34, "Vzz_axis": "at right angles to c", "isotope": "27Al", "quadrupole_coupling_size_MHz": 0.358, "highest_NQR_line_MHz": 0.105}}}, "ground_state": {"method": "r²SCAN", "program": "our DFT code", "energy_above_hull_meV_per_atom": 5, "magnetic_order": "antiferromagnetic"}, "notes_on_the_results": {"notes": ["By Löwdin's projections, Al1's p orbital along the axis of Vzz holds 0.80 electrons, and the two across it 0.81 each on average; Al2's p orbital along the axis of Vzz holds 0.83 electrons, and the two across it 0.81 each on average. These counts move charge from anions to cations, so they compare only between sites with like neighbours, and to about 0.03 electron. In our tests an imbalance of under 0.2 electron followed the gradient poorly.", "At Co and Ni, a coarser mesh of k-points may change the gradient by up to a quarter, or by 0.04 × 10²¹ V/m² where it is small.", "The remaining notes are on the crystal's structure and ground state.", "In its magnetic order, a distortion strains the crystal by up to 1.3%, which is averaged out in the structure that is given."]}, "run_times": {"this_property": ["Our DFT code, r²SCAN single point with electric field gradients, 2 runs (12 atoms, spin-polarised): 38 s (672 k-points) and 48 s (1,404 k-points) on 16 vCPUs (AMD EPYC).", "Our DFT code, r²SCAN single point (12 atoms, 576 k-points, spin-polarised): 46 s on 16 vCPUs (AMD EPYC).", "Together these used 35 vCPU-minutes."]}}